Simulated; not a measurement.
{"formula": "HgMoO4", "space_group": "C2/c", "property": "effective masses", "method": {"name": "r²SCAN without spin–orbit coupling or phonons, as the bare bands' conductivity masses, averaged over each edge's carriers at 300 K", "program": "The DFT code and BoltzTraP2 26.3.1", "known_error": "In our tests against HSE06 with spin–orbit coupling, r²SCAN's mean masses were 8% off for the electrons of 12 semiconductors and 13% off for the holes of nine, which were mostly too light."}, "notes": ["A carrier's mass is the harmonic mean over directions.", "The distance to the next band is the least at one k-point, among the states within 0.1 eV of the edge.", "Spin–orbit coupling on its heavy atoms can change the masses markedly.", "Coordinates of k are in the reciprocal axes of the conventional cell.", "The remaining notes are on the crystal's structure and ground state.", "The gap in r²SCAN is typically 20 to 30% too narrow, by our tests."], "values": {"electron_mass_mₑ": 0.86, "electron_masses_by_direction_mₑ": {"at 16° from a": 0.38, "along b": 1.9, "at 16° from the normal to the ab plane": 2.7}, "electron_density_of_states_mass_mₑ": 2.0, "effective_density_of_conduction_states_at_300_K_per_cm3": 6.9e+19, "conduction_bottom_at": "near k = (0.2, 0, −0.46)", "distance_to_the_next_conduction_band_eV": 0.08, "hole_mass_mₑ": 1.6, "hole_masses_by_direction_mₑ": {"at 19° from [101]": 0.86, "along b": 2.8, "at 24° from [10−1]": 3.1}, "hole_density_of_states_mass_mₑ": 2.9, "effective_density_of_valence_states_at_300_K_per_cm3": 1.3e+20, "valence_top_at": "near k = (1.05, 0, −0.47)", "distance_to_the_next_valence_band_eV": 0.0}, "structure": {"cell": {"a": 11.279, "b": 6.135, "c": 5.139, "beta": 111.58}, "sites": [["Hg", "4c", 0.25, 0.25, 0], ["Mo", "4e", 0, 0.1911, 0.25], ["O", "8f", 0.0984, 0.0898, 0.0345], ["O", "8f", 0.113, 0.3633, 0.4706]], "relaxed_in": "r²SCAN", "starting_structure": "a measured one from the Crystallography Open Database"}, "ground_state": {"method": "r²SCAN", "program": "dft", "energy_above_hull_meV_per_atom": 0, "magnetic_order": "none"}, "run_times": {"this_property": ["r²SCAN single point with band energies, 2 runs (12 atoms, 60 k-points): 9 s (bands at 2 k-points) and 19 s (bands at 95 k-points) on 4 vCPUs (AMD EPYC).", "r²SCAN single point with band energies, 4 runs (12 atoms, 60 k-points): from 7 s (bands at 283 k-points) to 14 s (bands at 320 k-points) on 16 vCPUs (AMD EPYC), summing to 42 s.", "BoltzTraP2, band interpolation and Boltzmann transport (12 atoms, 4 bands, 582 irreducible k-points): 6 s on 4 vCPUs (AMD EPYC).", "Together these used 13 vCPU-minutes."]}}